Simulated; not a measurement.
{"formula": "PbNi2F9", "space_group": "C2", "property": "Bader charges", "method": {"name": "r²SCAN+U (U = 2.4 eV on Ni), with Bader's analysis of the density", "program": "our DFT code", "known_error": "In our tests on over 100 crystals, our DFT code's and VASP's mean charges of an element differed by 0.01 e in the median, and by about 0.3 e at most, in perchlorates, where our DFT code's match a calculation with all the electrons."}, "notes": ["Sites are numbered by element in the order of the structure's list, and are given only where an element's atoms differ by 0.05 e or more.", "A Bader charge is not an oxidation state: in a salt it's usually smaller, and in an alloy it also counts how the atoms share the space.", "Our own script averages the atoms' charges, and gives any maximum of the density on a bond between two like atoms of a non-metal or metalloid to those atoms.", "The values leave out spin–orbit coupling.", "The remaining notes are on the crystal's structure and ground state.", "In our tests on five chlorides and bromides, the gap in r²SCAN with a U was up to 1.5 eV too narrow. We have tested no fluoride, whose gap may be several eV too narrow.", "r²SCAN+U can choose the wrong magnetic order, or give one to a crystal that really has none.", "With a U, an order of the d orbitals can distort a crystal far more than it really does."], "caution": "The crystal's structure or ground state is in some doubt; see the notes after the results.", "structure": {"cell": {"a": 16.638, "b": 4.887, "c": 8.644, "beta": 120.85}, "sites": [["Pb", "4c", 0.2479, 0, 0.2463], ["Ni", "4c", 0.0717, 0.0066, 0.7388], ["Ni", "4c", 0.0738, 0.5092, 0.2403], ["F", "2a", 0, 0.6469, 0], ["F", "2b", 0, 0.1436, 0.5], ["F", "4c", 0.0038, 0.6773, 0.3196], ["F", "4c", 0.0047, 0.202, 0.1864], ["F", "4c", 0.1522, 0.8166, 0.3107], ["F", "4c", 0.1542, 0.8634, 0.9886], ["F", "4c", 0.1552, 0.3381, 0.1749], ["F", "4c", 0.1615, 0.3203, 0.8232], ["F", "4c", 0.1627, 0.8337, 0.6806], ["F", "4c", 0.1662, 0.3597, 0.4935]], "relaxed_in": "r²SCAN+U (U = 2.4 eV on Ni)", "starting_structure": "a calculated one, made by putting other elements into a structure from the Materials Project or the Crystallography Open Database and relaxing it with the learned potential PET-OMat"}, "values": {"mean_charges_e": {"Pb": 2.51, "Ni": 1.67, "F": -0.65}, "charges_of_unlike_sites_e": {"Ni1": 1.6, "Ni2": 1.74, "F1": -0.68, "F2": -0.69, "F3": -0.62, "F4": -0.61, "F5": -0.64, "F6": -0.66, "F7": -0.65, "F8": -0.67, "F9": -0.67, "F10": -0.66}, "mean_basin_volumes_Å3": {"Pb": 13.9, "Ni": 7.8, "F": 13.5}}, "ground_state": {"method": "r²SCAN+U", "program": "our DFT code", "energy_above_hull_meV_per_atom": 59, "magnetic_order": "antiferromagnetic"}, "notes_on_the_results": {"notes": ["The remaining notes are on the crystal's structure and ground state.", "The crystal's relaxation began in space group P321 with 12 atoms in the primitive cell, and didn't keep that symmetry.", "Against the structure on which the magnetic orders were first compared, the lowest one's relaxation strains the crystal by up to 1.5% and shifts atoms by up to 0.12 Å.", "The ground state's band edges weren't searched for again with spin–orbit coupling, so its gap with that may be too wide."]}, "run_times": {"this_property": ["Our DFT code, r²SCAN+U single point with Bader charges (48 atoms, 288 k-points, spin-polarised): 14 min on 32 vCPUs (Intel Xeon)."]}}